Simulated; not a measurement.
{"formula": "Mo3CrB4", "space_group": "Amm2", "property": "magnetic ground state among collinear orders", "method": {"name": "r²SCAN", "program": "dft", "known_error": "On metals of V to Ni other than oxides and halides in our tests, it told rightly whether a magnet has a net moment or is an antiferromagnet in 82 of 96, made strong magnets' net moments 14% too large on average, and gave moments to 13 of 22 that have no magnetic order. Its competing phases and elements may have used any of our builds. Put on one zero, their energies agreed within 0.13 meV per atom in nine of ten, but about one magnetic run in fifty ended in another state."}, "notes": ["The moments are spins alone, and a site's is that within a sphere whose radius is about 0.4 of its atom's shortest bond.", "A label such as Mo1 counts that element's sites, in the structure's order.", "The polarisation is averaged over about 0.1 eV.", "Moments that are too large can reverse the polarisation's sign, as they do in iron.", "r²SCAN puts the magnetic metals Cr, Fe and Co too low in energy beside many of their compounds, so one that has been made can seem unstable, most of all where that element is among its competing phases.", "In our tests r²SCAN made most magnetic metals' net moments too large, a few by over half. A weak moment can be several times too large, and even a large one may not be real."], "caution": "Some of these results are doubtful; see the notes after them.", "structure": {"cell": {"a": 6.07, "b": 3.147, "c": 8.341}, "sites": [["Mo", "2a", 0, 0, 0], ["Mo", "4c", 0.254, 0, 0.2899], ["Cr", "2b", 0.5, 0, 0.0044], ["B", "2a", 0, 0, 0.7053], ["B", "2b", 0.5, 0, 0.7014], ["B", "4c", 0.2577, 0, 0.5803]], "relaxed_in": "r²SCAN", "starting_structure": "a calculated one, made by putting other elements into a structure from the Materials Project or the Crystallography Open Database and relaxing it with the learned potential PET-OMat"}, "values": {"magnetic_order": "ferromagnetic", "kind_of_order_is_decided_in_this_method": true, "net_moment_μB_per_formula_unit": 1.74, "magnetisation_T": 0.26, "site_moments_μB": {"Mo1": -0.07, "Cr": 1.8}, "spin_polarisation_at_fermi_level_percent": 8, "list_of_orders": [{"order": "parallel spins", "energy_meV_per_magnetic_atom": 0}, {"order": "spins opposed in none of the Cr–Cr pairs at 3.15 Å, none at 4.46 Å and half at 6.07 Å", "energy_meV_per_magnetic_atom": 15.0}, {"order": "spins opposed in none of the Cr–Cr pairs at 3.15 Å, none at 4.46 Å and all at 6.07 Å", "energy_meV_per_magnetic_atom": 18.4}, {"order": "spins opposed in none of the Cr–Cr pairs at 3.15 Å, all at 4.46 Å and none at 6.07 Å", "energy_meV_per_magnetic_atom": 30}, {"order": "spins opposed in all of the Cr–Cr pairs at 3.15 Å, half at 4.46 Å and none at 6.07 Å (1.4 μB on Cr)", "energy_meV_per_magnetic_atom": 46}]}, "ground_state": {"method": "r²SCAN", "program": "dft", "energy_above_hull_meV_per_atom": 27}, "notes_on_the_results": {"notes": ["By their coarse meshes of k-points, the list's energies can be several meV off.", "Another structure of this formula, one from OQMD in space group Imm2, lies 15 meV per atom below the crystal.", "This is the lowest state found from 14 collinear starts. The list's distances and energies, per Cr, are from rougher runs with fewer k-points, on the structure relaxed from parallel spins. With the two compared states relaxed and with the full k-points, the best other state of short period (spins opposed in none of the pairs at 3.15 Å, none at 4.46 Å and all at 6.07 Å) lies 14.2 meV per Cr higher. An order that turns over less often, as with two layers up and two down, or unevenly, as with one spin in four, lies closer to parallel spins, at +9.3 meV per Cr with the full k-points, but isn't counted as the best other state. The list leaves out further states, from +53 up."]}}